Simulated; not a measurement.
{"formula": "BeSe", "space_group": "P4/nmm", "property": "one free layer's structure and bands, and the energy to peel it off the crystal", "method": {"name": "r²SCAN+rVV10, with HSE06 for the gap that is marked so", "program": "dft", "known_error": "In our tests its exfoliation energies lay within the wide scatter of measurements for three crystals and 35% under the one measurement for a fourth, the gaps of 11 monolayers were on average a fifth narrower than tunnelling spectra give on a substrate (which itself narrows them), and the ionisation energies of three dichalcogenides were within 0.15 eV of the usual values on a substrate, so that with the narrow gaps their affinities came out 0.4 to 0.6 eV too large, while wide-gap BN's ionisation energy was 1.5 eV too small. Those tests were all without HSE06."}, "notes": ["The layer's values leave out spin–orbit coupling.", "The shortest contact between the crystal's layers is Se–Se.", "The layer was relaxed with about 14 Å of vacuum between its images, keeping its symmetry, and wasn't tested for distortions or unstable vibrations. Its cell is converged to about 0.3% by its stress, with any steps made between relaxations in fixed cells.", "The space group and the ground state are the bulk crystal's, as are the sizes of the errors in the later notes, though their warnings about the method hold for the layer too.", "The remaining notes are on the crystal's structure and ground state.", "The gap in r²SCAN+rVV10 is typically 20 to 30% too narrow, by our tests."], "caution": "Some of these results are doubtful; see the notes after them.", "structure": {"free_layer": {"layer_group_in_its_standard_setting": "p4/nmm", "cell": {"a": 3.625, "b": 3.625, "gamma": 90.0}, "columns": ["element", "x", "y", "height_Å"], "atoms": [["Be", 0.0, 0.5, 0.0], ["Be", 0.5, 0.0, 0.0], ["Se", 0.5, 0.5, -1.339], ["Se", 0.0, 0.0, 1.339]], "relaxed_in": "r²SCAN+rVV10"}, "bulk_crystal": {"origin_choice": 2, "cell": {"a": 3.632, "c": 5.658}, "sites": [["Be", "2a", 0.75, 0.25, 0], ["Se", "2c", 0.25, 0.25, 0.2362]], "relaxed_in": "r²SCAN+rVV10", "starting_structure": "a calculated one from the Alexandria database"}}, "values": {"exfoliation_energy_meV_per_Å2": 15.3, "exfoliation_energy_meV_per_atom": 51, "layer_band_gap_eV": 3.59, "layer_gap_is_direct": true, "layer_valence_top_at": "Γ", "layer_conduction_bottom_at": "Γ", "layer_band_gap_hse06_eV": 3.91, "layer_ionisation_energy_eV": 6.25, "layer_electron_affinity_eV": 2.67, "layer_magnetic_order": "none", "layer_thickness_between_outermost_nuclei_Å": 2.68, "layer_strain_when_freed_percent": -0.2, "layer_spacing_in_the_crystal_Å": 5.66, "shortest_contact_between_layers_Å": 3.94}, "ground_state": {"method": "r²SCAN+rVV10", "program": "dft", "energy_above_hull_meV_per_atom": 149, "magnetic_order": "none"}, "notes_on_the_results": {"notes": ["Where the edges lie is less sure than the gap, since other valleys may come close.", "In HSE06, by the DFT code, at the same positions and without spin–orbit coupling, the layer's gap is 3.91 eV, direct or nearly so. The crystal's gap in HSE06 is 3.50 eV.", "The remaining notes are on the crystal's structure and ground state.", "The crystal lies 149 meV per atom above another structure of this formula, one from the Materials Project in space group F-43m."]}, "run_times": {"this_property": ["r²SCAN+rVV10 single point, 4 runs (4 atoms): from 5 s (245 k-points) to 6 s (49 k-points, cell with vacuum) on 4 vCPUs (AMD EPYC), summing to 21 s.", "r²SCAN+rVV10 relaxation in a fixed cell, 3 runs (4 atoms, 49 k-points, cell with vacuum): from 6 s (2 steps) to 7 s (3 steps) on 4 vCPUs (AMD EPYC), summing to 19 s.", "r²SCAN+rVV10 single point with band energies, 2 runs (4 atoms, 49 k-points, cell with vacuum): 4 s (bands at 6 k-points) and 8 s (bands at 40 k-points) on 4 vCPUs (AMD EPYC).", "HSE06 single point with band energies, 2 runs (4 atoms, bands at 1 k-point): 5 s (36 k-points) and 6 s (64 k-points) on 16 vCPUs (AMD EPYC).", "Together these used 6.4 vCPU-minutes."]}}